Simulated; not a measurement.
{"subject": "A step of wet etching: the Ge–O bond of Ge(GeH₃)₂(OH)–OGeH₃, attacked in water by HF with H₃O⁺, with 3 further water molecules", "context": "The cluster is a free molecule that stands for one site of germanium's native oxide, with no lattice to hold it. The etchant is met in acidified HF. Clusters and etchants are crossed systematically, so this needn't be a workable etch, and one step's rate isn't a film's etch rate.", "cluster_smiles": "[OH][Ge:1]([GeH3])([GeH3])[O:2][GeH3]", "etchant_smiles": "[FH:3].[OH3+]", "numbered_atoms": "1 is the centre, 2 leaves it, and 3 or an atom like it attacks. Protons on N, O, S and halogens are free to move, so the names are of the starting forms.", "total_charge": 1, "method": {"search": "A learned potential (OrbMol-v2), with a correction for the solvent that we fitted to DFT, searched at random for the complexes, intermediates and saddles, with protons passing directly or by way of the other molecules. It kept only paths on which the named etchant breaks the named bond, though a water may bind the centre too, and which leave the cluster's other bonds whole. So an attack by another of the molecules, on another bond or on a capping group may be faster. Most of that search ran on a quicker network that we taught to copy the potential, which then refined the lowest. All structures are closed shells, so no path by way of radicals, or of the solid's own electrons and holes, was searched.", "structures_and_vibrations": "B3LYP-D4 in PySCF, in a C-PCM continuum of water with SMD's radii (but at least 2 Å for metals), then converged the lowest candidates, followed each saddle downhill to both its ends by relaxations in short steps, and gave the vibrations, by differences of its forces. Its basis is def2-SVP on H to F, and def2-TZVP on heavier atoms without the main groups' f functions, with diffuse functions on N, chalcogens and halogens. Every structure, vibration and energy here is from DFT or beyond. ", "energies": "Final energies are single points by PySCF, in the def2-TZVPD basis with density fitting, in SMD's continuum of water at 25 °C, with SMD18's radii for Br and I and at least 2 Å for each metal. Elements past Kr have def2's scalar-relativistic core potentials, and there is no other relativity, no spin–orbit coupling and no counterpoise correction. The second continuum is C-PCM, with 1.2 times the van der Waals radii (1.32 Å for H, and at least 2.4 Å for metals) and no surface tensions. The values in a vacuum are on the same structures. There most ions with two or more negative charges don't bind their last electrons, which only the basis holds in. CCSD(T) is a composite estimate of its basis limit in a vacuum, with ωB97M-V's solvation energy added: Hartree–Fock in quadruple zeta, MP2's correlation extrapolated from triple and quadruple zeta (both by PySCF), and Psi4's DLPNO-CCSD(T) less its local MP2 in triple zeta, with its normal cut-offs, but for a tight one on pairs and looser ones on triples. The bases are jun-cc-pV(n+d)Z for H, B to F and Al to Cl, cc-pwCVnZ for the d block, and aug-cc-pwCVnZ less its highest diffuse shell for the heavier p block, with core potentials from Cu on. The d block's outer cores and the heavier p block's d shells are correlated, and other cores are frozen. On 14 small reactions of ours, the local approximation was 0.014 eV (0.6% of their mean size) from canonical CCSD(T) on average, and at most 0.04 eV (3%), and bound every complex a little too weakly.", "charges_and_bond_orders": "Charges, Wiberg's bond orders (both in intrinsic atomic orbitals) and frontier levels are ωB97M-V's in SMD. Atoms are numbered by their lines in that point's own structure, and angles are in degrees.", "free_energies": "A free energy adds to each method's energy the zero-point and thermal terms of a rigid rotor and harmonic oscillator, with Grimme's free-rotor entropy for soft modes, at 1 mol/L. Each state is the lowest arrangement that was found for it, with no symmetry number or entropy of conformers, so values are for one bond. Changes of conformer and of hydrogen bonds, the moves of protons away from an intermediate's centre or within the reactants' and products' complexes, and a metal's uptake of water are all taken to be fast.", "barriers_and_rates": "The barrier is the largest rise in free energy along the path, from the separate reactants, their complex, or any intermediate that is reached before that rise's top. B3LYP-D4, with estimated thermal terms, judges which minima off the path are so reached. But where such a minimum seemed deep enough to raise the barrier, and its way in lay within about 30 kJ/mol of that top, ωB97M-V at 25 °C settles it for all methods. Every method's barrier is along the path that is lowest by ωB97M-V, which needn't be its own lowest. Rates are Eyring's, with no tunnelling or recrossing. The continuum is that of pure water at 25 °C at every temperature, which is a rough stand-in for a hot or concentrated bath, and its own entropy is counted in the energy. Bringing molecules together costs a gas's entropy here, so a barrier from the separate reactants probably grows too fast with temperature, by roughly 15 kJ/mol in 100 K, and these rates give no reliable activation energy."}, "known_errors": "These calculations missed their check against measurements, in every method. On 31 measured rates of molecules in water, ωB97M-V's barriers are 13 kJ/mol (17%) off on average, which is over a hundredfold in rate. It orders 49 of 53 clearly different pairs of molecules' rates rightly, but its differences are about as far off as the measured ones are large. Against 19 etch rates of Si, Ge and their compounds, each taken as one site's barrier, it's 27 kJ/mol (30%) off, and orders only 16 of 21 clear pairs rightly, so it doesn't predict selectivities. Its 22 activation energies are 30 kJ/mol (51%) too low on average. No molecule tested an oxidation, fluoride's attack on Si, or any bond of Si or Ge but Si–O, and nothing tested HfO₂, ZrO₂, a low-k film or any III–V compound but AlN. In our own tests, three new searches in place of the one, with an earlier and less thorough way of following them up, moved 102 barriers by 4 kJ/mol (6%) on average, 13 of them by over 10, and by at most 26. Converging and vibrating the structures again in a triple-zeta basis on every atom moved 21 smaller cases' barriers by 1.2 kJ/mol (1.4%) on average, and by at most 4. The forces leave out the grid's response. Adding it, on a finer grid, moved 34 structures' free energies by 0.3 kJ/mol on average (0.4% of a typical barrier), and by at most 3.", "separate_reactants": {"about": "The zero of every level is the cluster alone at 1 mol/L, and the etchant together with its waters at 1 mol/L, each in the continuum. That leaves out the coming together of HF and H₃O⁺ from a dilute bath, whose free energy is +21 kJ/mol by ωB97M-V at 1 mol/L, from three waters round each.", "cluster": {"centre": "Ge2", "centre's_charge": 0.92, "centre's_neighbours": [{"atoms": "Ge2–O5", "group": "O(Ge), which leaves", "length_ang": 1.813, "bond_order": 0.76, "charge": -0.95, "hydrogen_bonds_accepted": 0}, {"atoms": "Ge2–O1", "group": "OH", "length_ang": 1.835, "bond_order": 0.73, "charge": -0.89, "hydrogen_bonds_accepted": 0, "angle_from_the_leaving_atom": 105}, {"atoms": "Ge2–Ge3", "group": "GeH₃", "length_ang": 2.453, "bond_order": 0.92, "charge": 0.24, "angle_from_the_leaving_atom": 111}, {"atoms": "Ge2–Ge4", "group": "GeH₃", "length_ang": 2.439, "bond_order": 0.94, "charge": 0.28, "angle_from_the_leaving_atom": 105}], "highest_filled_eV": -9.045, "lowest_empty_eV": 0.927}, "etchant_with_its_waters": {"molecules": "HF + H₃O⁺ + 3 H₂O", "highest_filled_eV": -12.274, "imaginary_modes_counted_as_real_per_cm": ["30i"]}}, "mechanism": "direct: no adduct of the new group was found to lie on the path", "lowest_path_found": [{"point": "the reactants' complex", "molecules": "Ge₄H₁₀O₂ + HF + H₃O⁺ + 3 H₂O", "free_energy_at_25_C_kJ_per_mol": {"ωB97M-V": 6.0, "PBE0-D3(BJ)": 2.1, "r²SCAN-D4": 6.3, "LC-ωPBE-D3(BJ)": 6.1, "ωB97M-V in C-PCM": 21.7}, "energy_without_thermal_terms_by_ωB97M-V_kJ_per_mol": -65.1, "centre": "Ge2", "centre's_charge": 0.88, "centre's_neighbours": [{"atoms": "Ge2–O5", "group": "O(Ge), which leaves", "length_ang": 1.822, "bond_order": 0.74, "charge": -0.88, "hydrogen_bonds_accepted": 1}, {"atoms": "Ge2–O1", "group": "OH", "length_ang": 1.881, "bond_order": 0.64, "charge": -0.75, "hydrogen_bonds_accepted": 1, "angle_from_the_leaving_atom": 102}, {"atoms": "Ge2–Ge3", "group": "GeH₃", "length_ang": 2.447, "bond_order": 0.94, "charge": 0.3, "angle_from_the_leaving_atom": 107}, {"atoms": "Ge2–Ge4", "group": "GeH₃", "length_ang": 2.45, "bond_order": 0.94, "charge": 0.29, "angle_from_the_leaving_atom": 111}]}, {"point": "saddle 1", "what": "Between the two ends of its descents, Ge2–F7 forms, Ge2–O5 breaks, H22 moves from F7 to O9, H24 moves from O8 to O1 and H27 moves from O9 to O8.", "unstable_mode_per_cm": "158i", "that_mode_mostly_changes": ["O9–H22", "F7–H22", "Ge2–F7"], "free_energy_at_25_C_kJ_per_mol": {"ωB97M-V": 14.3, "PBE0-D3(BJ)": 24.2, "r²SCAN-D4": 23.2, "LC-ωPBE-D3(BJ)": 20.1, "ωB97M-V in C-PCM": 21.8}, "energy_without_thermal_terms_by_ωB97M-V_kJ_per_mol": -41.1, "centre": "Ge2", "centre's_charge": 0.87, "centre's_neighbours": [{"atoms": "Ge2–O5", "group": "OH(Ge), which leaves", "length_ang": 2.036, "bond_order": 0.43, "charge": -0.77, "hydrogen_bonds_accepted": 1}, {"atoms": "Ge2–O1", "group": "OH", "length_ang": 1.818, "bond_order": 0.76, "charge": -0.83, "hydrogen_bonds_accepted": 1, "angle_from_the_leaving_atom": 91}, {"atoms": "Ge2–Ge3", "group": "GeH₃", "length_ang": 2.442, "bond_order": 0.94, "charge": 0.31, "angle_from_the_leaving_atom": 98}, {"atoms": "Ge2–Ge4", "group": "GeH₃", "length_ang": 2.444, "bond_order": 0.94, "charge": 0.31, "angle_from_the_leaving_atom": 98}, {"atoms": "Ge2–F7", "group": "F", "length_ang": 2.345, "bond_order": 0.18, "charge": -0.58, "hydrogen_bonds_accepted": 1, "angle_from_the_leaving_atom": 176}], "other_changing_bonds": [{"atoms": "F7–H22", "length_ang": 1.14, "bond_order": 0.41}, {"atoms": "O9–H22", "length_ang": 1.21, "bond_order": 0.42}]}, {"point": "the products' complex", "molecules": "Ge₃H₇OF + GeH₅O⁺ + 4 H₂O", "free_energy_at_25_C_kJ_per_mol": {"ωB97M-V": -10.0, "PBE0-D3(BJ)": -3.3, "r²SCAN-D4": 0.8, "LC-ωPBE-D3(BJ)": -6.3, "ωB97M-V in C-PCM": 1.9}, "energy_without_thermal_terms_by_ωB97M-V_kJ_per_mol": -79.3, "centre": "Ge2", "centre's_charge": 0.94, "centre's_neighbours": [{"atoms": "Ge2–O5", "group": "OH₂(Ge), which leaves", "length_ang": 3.198, "bond_order": 0, "charge": -0.69, "hydrogen_bonds_accepted": 0}, {"atoms": "Ge2–O1", "group": "OH", "length_ang": 1.814, "bond_order": 0.77, "charge": -0.84, "hydrogen_bonds_accepted": 1}, {"atoms": "Ge2–Ge3", "group": "GeH₃", "length_ang": 2.453, "bond_order": 0.94, "charge": 0.28}, {"atoms": "Ge2–Ge4", "group": "GeH₃", "length_ang": 2.448, "bond_order": 0.94, "charge": 0.28}, {"atoms": "Ge2–F7", "group": "F", "length_ang": 1.834, "bond_order": 0.56, "charge": -0.62, "hydrogen_bonds_accepted": 0}]}], "barrier": {"at_25_C_kJ_per_mol": {"ωB97M-V": 15.4, "PBE0-D3(BJ)": 24.2, "r²SCAN-D4": 23.2, "LC-ωPBE-D3(BJ)": 20.1, "ωB97M-V in C-PCM": 21.8}, "range_over_the_methods_kJ_per_mol": 8.8, "that_range_as_percent_of_ωB97M-V's_barrier": 57, "by_ωB97M-V_it_runs": "from intermediate 3, a side well that is reached more easily than that top, to saddle 1", "its_parts_by_ωB97M-V_kJ_per_mol": {"energy_in_a_vacuum": 45.4, "the_continuum": -17.5, "zero_point_energy": -11.6, "thermal_enthalpy": 1.1, "minus_T_times_entropy": -2.0}, "the_same_rise_by_the_structures'_B3LYP-D4_kJ_per_mol": 13.5}, "rates": [{"celsius": 25, "barrier_by_ωB97M-V_kJ_per_mol": 15.4, "log10_of_the_rate_per_second_with_1_mol_per_L_of_etchant_with_its_parts_together": {"ωB97M-V": 10.1, "PBE0-D3(BJ)": 8.6, "r²SCAN-D4": 8.7, "LC-ωPBE-D3(BJ)": 9.3, "ωB97M-V in C-PCM": 9.0}}, {"celsius": 80, "barrier_by_ωB97M-V_kJ_per_mol": 23.9, "log10_of_the_rate_per_second_with_1_mol_per_L_of_etchant_with_its_parts_together": {"ωB97M-V": 9.3, "PBE0-D3(BJ)": 7.9, "r²SCAN-D4": 8.0, "LC-ωPBE-D3(BJ)": 8.5, "ωB97M-V in C-PCM": 8.0}}], "another_path": {"mechanism": "associative: the centre takes a new group, and the bond breaks afterwards", "points": ["the reactants' complex", {"point": "saddle 2", "what": "Between the two ends of its descents, Ge2–F7 forms and H29 moves from F7 to O10.", "unstable_mode_per_cm": "159i", "that_mode_mostly_changes": ["O10–H29", "F7–H29", "Ge2–F7"], "free_energy_at_25_C_kJ_per_mol": {"ωB97M-V": 15.3, "PBE0-D3(BJ)": 21.3, "r²SCAN-D4": 20.3, "LC-ωPBE-D3(BJ)": 20.9, "ωB97M-V in C-PCM": 21.3}, "energy_without_thermal_terms_by_ωB97M-V_kJ_per_mol": -54.5, "centre": "Ge2", "centre's_charge": 0.86, "centre's_neighbours": [{"atoms": "Ge2–O5", "group": "O(Ge), which leaves", "length_ang": 1.807, "bond_order": 0.77, "charge": -0.89, "hydrogen_bonds_accepted": 1}, {"atoms": "Ge2–O1", "group": "OH₂", "length_ang": 2.065, "bond_order": 0.41, "charge": -0.69, "hydrogen_bonds_accepted": 0, "angle_from_the_leaving_atom": 94}, {"atoms": "Ge2–Ge3", "group": "GeH₃", "length_ang": 2.444, "bond_order": 0.94, "charge": 0.32, "angle_from_the_leaving_atom": 113}, {"atoms": "Ge2–Ge4", "group": "GeH₃", "length_ang": 2.446, "bond_order": 0.94, "charge": 0.31, "angle_from_the_leaving_atom": 114}, {"atoms": "Ge2–F7", "group": "F", "length_ang": 2.322, "bond_order": 0.19, "charge": -0.58, "hydrogen_bonds_accepted": 1, "angle_from_the_leaving_atom": 87}], "other_changing_bonds": [{"atoms": "F7–H29", "length_ang": 1.147, "bond_order": 0.4}, {"atoms": "O10–H29", "length_ang": 1.204, "bond_order": 0.42}]}, {"point": "intermediate 1", "what": "an adduct", "molecules": "Ge₄H₁₁O₂F + H₃O⁺ + 3 H₂O", "free_energy_at_25_C_kJ_per_mol": {"ωB97M-V": 12.9, "PBE0-D3(BJ)": 21.0, "r²SCAN-D4": 19.4, "LC-ωPBE-D3(BJ)": 20.4, "ωB97M-V in C-PCM": 21.9}, "energy_without_thermal_terms_by_ωB97M-V_kJ_per_mol": -62.0, "centre": "Ge2", "centre's_charge": 0.89, "centre's_neighbours": [{"atoms": "Ge2–O5", "group": "O(Ge), which leaves", "length_ang": 1.815, "bond_order": 0.75, "charge": -0.88, "hydrogen_bonds_accepted": 1}, {"atoms": "Ge2–O1", "group": "OH₂", "length_ang": 2.331, "bond_order": 0.24, "charge": -0.73, "hydrogen_bonds_accepted": 0, "angle_from_the_leaving_atom": 88}, {"atoms": "Ge2–Ge3", "group": "GeH₃", "length_ang": 2.446, "bond_order": 0.94, "charge": 0.3, "angle_from_the_leaving_atom": 113}, {"atoms": "Ge2–Ge4", "group": "GeH₃", "length_ang": 2.446, "bond_order": 0.94, "charge": 0.3, "angle_from_the_leaving_atom": 116}, {"atoms": "Ge2–F7", "group": "F", "length_ang": 1.972, "bond_order": 0.39, "charge": -0.6, "hydrogen_bonds_accepted": 1, "angle_from_the_leaving_atom": 92}]}, {"point": "saddle 3", "what": "Between the two ends of its descents, H23 moves from O11 to O5 and H31 moves from O10 to O11.", "unstable_mode_per_cm": "496i", "that_mode_mostly_changes": ["O11–H31", "O10–H31"], "free_energy_at_25_C_kJ_per_mol": {"ωB97M-V": 6.4, "PBE0-D3(BJ)": 13.3, "r²SCAN-D4": 11.2, "LC-ωPBE-D3(BJ)": 12.6, "ωB97M-V in C-PCM": 16.1}, "energy_without_thermal_terms_by_ωB97M-V_kJ_per_mol": -60.1, "note": "By ωB97M-V, with the thermal terms, it lies under a neighbouring minimum, and so is no barrier from that side.", "centre": "Ge2", "centre's_charge": 0.9, "centre's_neighbours": [{"atoms": "Ge2–O5", "group": "O(Ge), which leaves", "length_ang": 1.822, "bond_order": 0.74, "charge": -0.87, "hydrogen_bonds_accepted": 1}, {"atoms": "Ge2–O1", "group": "OH₂", "length_ang": 2.403, "bond_order": 0.21, "charge": -0.74, "hydrogen_bonds_accepted": 0, "angle_from_the_leaving_atom": 87}, {"atoms": "Ge2–Ge3", "group": "GeH₃", "length_ang": 2.446, "bond_order": 0.94, "charge": 0.3, "angle_from_the_leaving_atom": 113}, {"atoms": "Ge2–Ge4", "group": "GeH₃", "length_ang": 2.447, "bond_order": 0.94, "charge": 0.3, "angle_from_the_leaving_atom": 115}, {"atoms": "Ge2–F7", "group": "F", "length_ang": 1.933, "bond_order": 0.43, "charge": -0.6, "hydrogen_bonds_accepted": 1, "angle_from_the_leaving_atom": 93}], "other_changing_bonds": [{"atoms": "O5–H23", "length_ang": 1.518, "bond_order": 0.19}, {"atoms": "O10–H31", "length_ang": 1.195, "bond_order": 0.43}, {"atoms": "O11–H23", "length_ang": 1.031, "bond_order": 0.65}, {"atoms": "O11–H31", "length_ang": 1.223, "bond_order": 0.4}]}, {"point": "intermediate 2", "what": "an adduct", "molecules": "Ge₄H₁₂O₂F⁺ + 4 H₂O", "free_energy_at_25_C_kJ_per_mol": {"ωB97M-V": -9.9, "PBE0-D3(BJ)": 1.8, "r²SCAN-D4": 3.6, "LC-ωPBE-D3(BJ)": -0.4, "ωB97M-V in C-PCM": 2.1}, "energy_without_thermal_terms_by_ωB97M-V_kJ_per_mol": -76.8, "centre": "Ge2", "centre's_charge": 0.9, "centre's_neighbours": [{"atoms": "Ge2–O5", "group": "OH(Ge), which leaves", "length_ang": 1.878, "bond_order": 0.63, "charge": -0.77, "hydrogen_bonds_accepted": 0}, {"atoms": "Ge2–O1", "group": "OH₂", "length_ang": 2.432, "bond_order": 0.2, "charge": -0.75, "hydrogen_bonds_accepted": 0, "angle_from_the_leaving_atom": 83}, {"atoms": "Ge2–Ge3", "group": "GeH₃", "length_ang": 2.448, "bond_order": 0.94, "charge": 0.31, "angle_from_the_leaving_atom": 112}, {"atoms": "Ge2–Ge4", "group": "GeH₃", "length_ang": 2.448, "bond_order": 0.94, "charge": 0.32, "angle_from_the_leaving_atom": 112}, {"atoms": "Ge2–F7", "group": "F", "length_ang": 1.887, "bond_order": 0.48, "charge": -0.61, "hydrogen_bonds_accepted": 1, "angle_from_the_leaving_atom": 92}]}, {"point": "saddle 4", "what": "Between the two ends of its descents, Ge2–O5 breaks and H30 moves from O1 to O11.", "unstable_mode_per_cm": "408i", "that_mode_mostly_changes": ["O11–H30", "O1–H30"], "free_energy_at_25_C_kJ_per_mol": {"ωB97M-V": -7.5, "PBE0-D3(BJ)": 1.6, "r²SCAN-D4": 3.3, "LC-ωPBE-D3(BJ)": -2.1, "ωB97M-V in C-PCM": -3.0}, "energy_without_thermal_terms_by_ωB97M-V_kJ_per_mol": -64.5, "centre": "Ge2", "centre's_charge": 0.91, "centre's_neighbours": [{"atoms": "Ge2–O5", "group": "OH(Ge), which leaves", "length_ang": 2.512, "bond_order": 0.15, "charge": -0.82, "hydrogen_bonds_accepted": 0}, {"atoms": "Ge2–O1", "group": "OH₂", "length_ang": 1.866, "bond_order": 0.65, "charge": -0.71, "hydrogen_bonds_accepted": 0, "angle_from_the_leaving_atom": 80}, {"atoms": "Ge2–Ge3", "group": "GeH₃", "length_ang": 2.44, "bond_order": 0.94, "charge": 0.33, "angle_from_the_leaving_atom": 79}, {"atoms": "Ge2–Ge4", "group": "GeH₃", "length_ang": 2.442, "bond_order": 0.94, "charge": 0.31, "angle_from_the_leaving_atom": 83}, {"atoms": "Ge2–F7", "group": "F", "length_ang": 1.875, "bond_order": 0.5, "charge": -0.6, "hydrogen_bonds_accepted": 1, "angle_from_the_leaving_atom": 174}], "other_changing_bonds": [{"atoms": "O1–H30", "length_ang": 1.157, "bond_order": 0.47}, {"atoms": "O11–H30", "length_ang": 1.261, "bond_order": 0.37}]}, "the products' complex"], "barrier_at_25_C_kJ_per_mol": {"ωB97M-V": 16.4, "PBE0-D3(BJ)": 21.3, "r²SCAN-D4": 20.3, "LC-ωPBE-D3(BJ)": 20.9, "ωB97M-V in C-PCM": 21.9}}, "other_minima": [{"point": "intermediate 3", "what": "an adduct", "molecules": "Ge₄H₁₁O₂F + H₃O⁺ + 3 H₂O", "free_energy_at_25_C_kJ_per_mol": {"ωB97M-V": -1.1, "PBE0-D3(BJ)": 8.7, "r²SCAN-D4": 7.3, "LC-ωPBE-D3(BJ)": 7.4, "ωB97M-V in C-PCM": 2.9}, "energy_without_thermal_terms_by_ωB97M-V_kJ_per_mol": -69.0, "centre": "Ge2", "centre's_charge": 0.9, "centre's_neighbours": [{"atoms": "Ge2–O5", "group": "OH(Ge), which leaves", "length_ang": 2.424, "bond_order": 0.18, "charge": -0.81, "hydrogen_bonds_accepted": 0}, {"atoms": "Ge2–O1", "group": "OH", "length_ang": 1.842, "bond_order": 0.71, "charge": -0.79, "hydrogen_bonds_accepted": 1, "angle_from_the_leaving_atom": 82}, {"atoms": "Ge2–Ge3", "group": "GeH₃", "length_ang": 2.437, "bond_order": 0.95, "charge": 0.31, "angle_from_the_leaving_atom": 81}, {"atoms": "Ge2–Ge4", "group": "GeH₃", "length_ang": 2.442, "bond_order": 0.94, "charge": 0.31, "angle_from_the_leaving_atom": 84}, {"atoms": "Ge2–F7", "group": "F", "length_ang": 1.921, "bond_order": 0.45, "charge": -0.59, "hydrogen_bonds_accepted": 2, "angle_from_the_leaving_atom": 176}]}], "ways_into_side_wells": [{"from": "the reactants' complex", "to": "intermediate 3", "point": "saddle 5", "what": "Between the two ends of its descents, Ge2–F7 forms and H22 moves from F7 to O11.", "unstable_mode_per_cm": "140i", "that_mode_mostly_changes": ["F7–H22", "O11–H22", "Ge2–F7"], "free_energy_at_25_C_kJ_per_mol": {"ωB97M-V": 10.9, "PBE0-D3(BJ)": 18.2, "r²SCAN-D4": 16.4, "LC-ωPBE-D3(BJ)": 17.1, "ωB97M-V in C-PCM": 14.0}, "energy_without_thermal_terms_by_ωB97M-V_kJ_per_mol": -57.2, "centre": "Ge2", "centre's_charge": 0.88, "centre's_neighbours": [{"atoms": "Ge2–O5", "group": "OH(Ge), which leaves", "length_ang": 1.975, "bond_order": 0.5, "charge": -0.77, "hydrogen_bonds_accepted": 0}, {"atoms": "Ge2–O1", "group": "OH", "length_ang": 1.836, "bond_order": 0.71, "charge": -0.82, "hydrogen_bonds_accepted": 1, "angle_from_the_leaving_atom": 90}, {"atoms": "Ge2–Ge3", "group": "GeH₃", "length_ang": 2.451, "bond_order": 0.93, "charge": 0.29, "angle_from_the_leaving_atom": 98}, {"atoms": "Ge2–Ge4", "group": "GeH₃", "length_ang": 2.446, "bond_order": 0.94, "charge": 0.3, "angle_from_the_leaving_atom": 102}, {"atoms": "Ge2–F7", "group": "F", "length_ang": 2.369, "bond_order": 0.17, "charge": -0.59, "hydrogen_bonds_accepted": 1, "angle_from_the_leaving_atom": 170}], "other_changing_bonds": [{"atoms": "F7–H22", "length_ang": 1.158, "bond_order": 0.39}, {"atoms": "O11–H22", "length_ang": 1.19, "bond_order": 0.44}]}], "net_reaction": {"about": "That bond's reaction with the neutral reagent, between separate molecules in the continuum with no explicit water, each at 1 mol/L but for water, which is pure. Against eight measured equilibria, ωB97M-V's net reactions are 28 kJ/mol (109%) too favourable for the four in which HF replaces a borate's OH, and 6 (47%) off on average for the rest. Against the NBS tables (Wagman et al., J. Phys. Chem. Ref. Data 11, Suppl. 2, 1982), ωB97M-V in SMD hydrates a lone HF 14 kJ/mol (43%) too weakly, and a water 4 kJ/mol (16%) too strongly, which by itself makes the side with HF too high.", "smiles": "F + [OH][Ge]([GeH3])([GeH3])[O][GeH3] >> [OH][GeH3] + [OH][Ge]([F])([GeH3])[GeH3]", "free_energy_at_25_C_kJ_per_mol": {"ωB97M-V": -38.5, "PBE0-D3(BJ)": -35.3, "r²SCAN-D4": -39.5, "LC-ωPBE-D3(BJ)": -34.8, "CCSD(T)": -31.4, "ωB97M-V in C-PCM": -32.2}, "energy_without_thermal_terms_by_ωB97M-V_kJ_per_mol": -30.9}, "starts_in_the_search": 10448, "series": ["Ge–OGeH₃, with GeH₃ or OH on the centre, in which what changes is the number of OH groups on the centre", "Ge(GeH₃)₂(OH)–OGeH₃ with each etchant"], "structures_ang": {"the separate cluster": ["O 1.586 -0.625 1.327", "Ge 0.327 0.317 0.381", "Ge 1.008 0.355 -1.976", "Ge 0.019 2.385 1.636", "O -1.219 -0.607 0.584", "Ge -1.662 -2.216 -0.129", "H 1.967 -1.343 0.797", "H 1.579 -1.018 -2.381", "H -0.203 0.690 -2.867", "H 2.093 1.432 -2.166", "H 1.298 3.238 1.549", "H -0.282 2.057 3.111", "H -1.160 3.172 1.034", "H -3.175 -2.339 0.105", "H -0.875 -3.307 0.620", "H -1.300 -2.191 -1.625"], "the reactants' complex": ["O -1.326 1.603 -0.637", "Ge -0.588 1.378 1.078", "Ge -2.230 0.027 2.289", "Ge 0.122 3.615 1.781", "O 0.842 0.301 0.736", "Ge 2.461 0.784 0.009", "F -1.604 -0.255 -2.079", "O 0.889 -0.990 -3.050", "O 1.785 -2.944 -1.405", "O 0.380 -2.206 0.593", "O -1.944 -2.429 -0.479", "H -0.938 2.346 -1.130", "H -3.364 -0.362 1.326", "H -2.784 0.882 3.440", "H -1.533 -1.225 2.842", "H 1.000 3.478 3.034", "H 0.908 4.274 0.636", "H -1.146 4.424 2.098", "H 3.243 -0.531 -0.030", "H 3.065 1.827 0.960", "H 2.178 1.363 -1.385", "H 0.007 -0.720 -2.718", "H 1.524 -2.235 -2.053", "H 1.441 -0.198 -2.950", "H -1.475 0.589 -1.429", "H 2.737 -2.829 -1.261", "H -0.576 -2.307 0.235", "H 0.556 -1.195 0.682", "H 0.995 -2.537 -0.169", "H -1.938 -1.658 -1.090", "H -2.686 -2.269 0.125"], "saddle 1": ["O 0.534 -0.473 -1.207", "Ge 0.432 0.549 0.293", "Ge 0.386 -0.799 2.329", "Ge 1.066 2.879 -0.086", "O -1.580 0.764 0.069", "Ge -2.702 1.899 1.048", "F 2.755 0.239 0.401", "O 1.390 -2.989 -1.011", "O 3.415 -2.014 0.292", "O -2.515 -1.658 -0.235", "O -1.275 0.869 -2.851", "H -0.009 -0.077 -1.929", "H -1.013 -0.667 2.956", "H 1.457 -0.277 3.299", "H 0.668 -2.263 1.959", "H 1.833 3.391 1.143", "H -0.202 3.720 -0.314", "H 1.965 2.913 -1.333", "H -3.229 2.900 0.019", "H -1.767 2.512 2.091", "H -3.766 0.961 1.622", "H 3.088 -0.851 0.365", "H -1.990 -0.152 -0.065", "H 0.989 -2.094 -1.181", "H 1.620 -3.343 -1.884", "H 3.440 -2.394 1.187", "H 2.668 -2.490 -0.207", "H -1.798 -2.167 -0.649", "H -3.257 -1.725 -0.857", "H -0.929 1.680 -3.254", "H -1.673 1.160 -2.010"], "the products' complex": ["O -0.295 1.529 1.193", "Ge 1.089 1.512 0.021", "Ge 0.325 1.709 -2.302", "Ge 2.860 0.128 0.991", "O -0.152 -1.405 -0.396", "Ge 0.881 -2.294 -1.698", "F 1.748 3.200 0.305", "O -2.525 -0.689 -0.961", "O -0.155 -0.101 3.335", "O -0.171 -2.374 1.933", "O -2.651 1.936 -0.196", "H -1.161 1.712 0.758", "H -0.374 0.431 -2.780", "H 1.555 2.003 -3.177", "H -0.654 2.898 -2.355", "H 4.146 0.368 0.181", "H 3.061 0.596 2.444", "H 2.484 -1.358 0.957", "H 1.972 -1.281 -2.037", "H 1.370 -3.538 -0.959", "H -0.117 -2.557 -2.825", "H -2.623 0.270 -0.739", "H 0.712 0.069 3.736", "H -2.701 -0.755 -1.912", "H -0.173 -1.827 0.556", "H -0.217 0.536 2.576", "H -0.995 -2.849 2.123", "H -1.108 -1.116 -0.658", "H -0.172 -1.573 2.531", "H -3.453 2.233 0.262", "H -2.505 2.583 -0.907"], "saddle 2": ["O 0.189 1.232 -2.087", "Ge -0.893 -0.118 -0.959", "Ge -1.940 1.600 0.429", "Ge -1.791 -1.402 -2.836", "O 0.572 -0.850 -0.194", "Ge 2.007 -1.597 -1.046", "F -2.140 -1.606 0.315", "O 2.011 2.349 -0.658", "O 1.374 2.198 1.973", "O -1.592 -1.654 2.600", "O 0.736 -0.480 2.409", "H 0.616 0.856 -2.877", "H -1.754 1.248 1.910", "H -1.306 2.962 0.104", "H -3.435 1.611 0.069", "H -3.310 -1.176 -2.878", "H -1.142 -0.919 -4.145", "H -1.477 -2.887 -2.592", "H 2.407 -2.781 -0.156", "H 3.096 -0.515 -1.108", "H 1.526 -2.023 -2.441", "H 0.926 1.689 -1.536", "H 0.755 -0.647 1.421", "H 1.787 2.276 0.309", "H 2.820 1.824 -0.769", "H 2.117 2.465 2.535", "H 1.176 1.267 2.230", "H -2.218 -1.107 3.103", "H -1.896 -1.629 1.435", "H 1.471 -0.993 2.781", "H -0.693 -1.193 2.658"], "intermediate 1": ["O 0.121 1.200 -2.131", "Ge -1.043 -0.345 -0.830", "Ge -1.947 1.586 0.369", "Ge -1.778 -1.418 -2.902", "O 0.557 -0.903 -0.179", "Ge 1.983 -1.567 -1.107", "F -2.024 -1.635 0.294", "O 1.969 2.368 -0.586", "O 1.329 2.168 2.073", "O -1.518 -1.531 2.728", "O 0.745 -0.562 2.394", "H 0.592 0.805 -2.881", "H -1.935 1.287 1.877", "H -1.133 2.851 0.063", "H -3.401 1.773 -0.104", "H -3.268 -1.086 -3.091", "H -0.966 -0.899 -4.099", "H -1.599 -2.939 -2.750", "H 2.514 -2.708 -0.228", "H 2.997 -0.422 -1.250", "H 1.451 -2.049 -2.464", "H 0.821 1.648 -1.573", "H 0.770 -0.716 1.395", "H 1.748 2.280 0.376", "H 2.781 1.850 -0.702", "H 2.072 2.423 2.639", "H 1.149 1.228 2.294", "H -2.111 -0.888 3.158", "H -1.801 -1.600 1.743", "H 1.464 -1.091 2.776", "H -0.540 -1.108 2.694"], "saddle 3": ["O 0.122 1.209 -2.152", "Ge -1.079 -0.380 -0.810", "Ge -1.954 1.587 0.350", "Ge -1.762 -1.418 -2.917", "O 0.546 -0.903 -0.172", "Ge 1.978 -1.557 -1.106", "F -2.030 -1.647 0.299", "O 1.963 2.381 -0.569", "O 1.300 2.151 2.089", "O -1.491 -1.490 2.806", "O 0.718 -0.636 2.351", "H 0.606 0.803 -2.888", "H -1.942 1.316 1.864", "H -1.127 2.838 0.022", "H -3.407 1.783 -0.122", "H -3.244 -1.069 -3.140", "H -0.916 -0.892 -4.087", "H -1.602 -2.942 -2.780", "H 2.531 -2.676 -0.213", "H 2.969 -0.397 -1.272", "H 1.434 -2.065 -2.447", "H 0.814 1.651 -1.585", "H 0.733 -0.760 1.328", "H 1.735 2.280 0.389", "H 2.778 1.869 -0.684", "H 2.036 2.404 2.667", "H 1.120 1.213 2.303", "H -2.046 -0.807 3.221", "H -1.818 -1.589 1.862", "H 1.419 -1.195 2.726", "H -0.385 -1.061 2.666"], "intermediate 2": ["O -1.771 -1.425 -0.686", "Ge 0.414 -0.555 -1.307", "Ge -0.845 1.489 -1.783", "Ge 0.722 -2.651 -2.534", "O 0.764 -0.741 0.529", "Ge 0.789 -2.263 1.616", "F 2.141 0.142 -1.616", "O -1.429 2.365 1.781", "O 1.122 1.400 1.674", "O -2.567 -0.188 1.590", "O 2.790 2.383 -0.213", "H -2.075 -0.984 0.153", "H -1.208 1.437 -3.277", "H 0.060 2.699 -1.501", "H -2.118 1.544 -0.931", "H -0.409 -3.635 -2.205", "H 2.091 -3.228 -2.140", "H 0.706 -2.282 -4.027", "H -0.356 -2.057 2.609", "H 2.179 -2.228 2.255", "H 0.572 -3.405 0.625", "H 0.245 1.856 1.701", "H -1.671 2.888 2.563", "H -1.708 2.899 1.020", "H 0.917 0.205 1.053", "H 1.698 1.903 1.039", "H 2.463 3.160 -0.692", "H -2.198 -0.690 2.333", "H -2.173 0.710 1.674", "H -1.756 -2.375 -0.491", "H 2.611 1.625 -0.812"], "saddle 4": ["O -0.937 0.236 0.030", "Ge 0.673 1.158 -0.167", "Ge 0.580 3.247 1.091", "Ge 2.422 -0.482 -0.628", "O 0.940 0.308 2.182", "Ge -0.123 -1.034 2.855", "F 0.293 1.761 -1.901", "O -0.307 -3.730 -0.771", "O -0.194 -0.262 -3.663", "O -2.976 1.749 0.702", "O -1.458 -1.452 -1.621", "H -1.731 0.813 0.256", "H -0.581 3.148 2.093", "H 0.356 4.416 0.116", "H 1.916 3.411 1.832", "H 1.931 -1.851 -0.139", "H 3.677 -0.055 0.150", "H 2.706 -0.507 -2.139", "H -0.095 -2.201 1.860", "H -1.505 -0.391 2.986", "H 0.493 -1.414 4.210", "H 0.055 0.522 -3.126", "H 0.254 -3.482 -0.017", "H 0.310 -4.111 -1.417", "H 1.864 0.222 2.464", "H 0.648 -0.677 -3.904", "H -0.990 -1.128 -2.442", "H -2.622 2.459 1.262", "H -3.375 2.208 -0.055", "H -1.202 -0.577 -0.749", "H -1.018 -2.304 -1.349"], "intermediate 3": ["O 0.060 -0.314 0.888", "Ge -0.284 1.103 -0.236", "Ge 1.827 2.228 -0.706", "Ge -2.611 1.838 -0.143", "O -0.068 2.352 1.830", "Ge -0.225 1.567 3.492", "F -0.406 0.007 -1.809", "O -1.792 -2.322 -1.408", "O 1.706 -2.084 0.038", "O 0.079 -3.994 -0.406", "O 2.008 -1.135 -2.337", "H -0.752 -0.753 1.191", "H 1.622 3.737 -0.505", "H 2.865 1.691 0.293", "H 2.271 1.939 -2.150", "H -3.246 1.211 1.109", "H -2.624 3.371 -0.035", "H -3.347 1.379 -1.413", "H 1.084 0.796 3.678", "H -0.386 2.733 4.478", "H -1.459 0.656 3.450", "H 1.151 -0.653 -2.326", "H -1.322 -1.484 -1.609", "H 1.074 -1.374 0.431", "H -2.240 -2.568 -2.231", "H -0.458 3.240 1.801", "H 1.107 -2.912 -0.127", "H 0.391 -4.615 -1.083", "H -0.648 -3.467 -0.837", "H 2.683 -0.444 -2.427", "H 1.941 -1.728 -0.892"], "saddle 5": ["O -0.872 -0.935 0.538", "Ge -0.873 0.597 -0.474", "Ge 1.270 1.217 -1.489", "Ge -3.082 1.231 -1.310", "O -0.738 1.677 1.173", "Ge -1.959 1.666 2.602", "F -1.011 -1.024 -2.196", "O 1.547 -1.258 1.647", "O 1.665 1.446 2.086", "O 2.455 -2.664 -0.521", "O 0.859 -2.400 -2.547", "H -1.079 -1.699 -0.025", "H 1.640 2.634 -1.017", "H 2.356 0.217 -1.069", "H 1.089 1.201 -3.015", "H -4.059 0.075 -1.039", "H -3.555 2.512 -0.603", "H -2.951 1.476 -2.822", "H -1.294 0.800 3.672", "H -2.097 3.141 2.985", "H -3.209 1.056 1.972", "H -0.091 -1.709 -2.357", "H 1.514 -1.793 2.455", "H 1.764 0.468 1.966", "H 0.608 -1.200 1.319", "H 0.224 1.671 1.523", "H 2.340 1.849 1.518", "H 2.185 -2.154 0.284", "H 3.330 -2.319 -0.760", "H 1.462 -2.479 -1.728", "H 0.564 -3.299 -2.768"]}, "run_times": ["search by a learned potential (OrbMol-v2) plus a model of solvation (31 atoms): 1,089 s on 32 vCPUs (AMD EPYC).", "convergence of saddles, with the descents to their ends, by B3LYP-D4 in C-PCM water, in PySCF, 12 runs (31 atoms): 493 to 4,849 s each on 16 vCPUs (AMD EPYC, Intel Xeon).", "relaxation of the lowest candidates by B3LYP-D4 in C-PCM water, in PySCF, 7 runs (31 atoms): 142 to 1,643 s each on 16 vCPUs (AMD EPYC, Intel Xeon).", "vibrations by B3LYP-D4 in C-PCM water, in PySCF, 10 runs (31 atoms): 731 to 1,955 s each on 32 vCPUs (AMD EPYC, Intel Xeon).", "def2-TZVPD single points in PySCF, in four functionals in SMD water, and in ωB97M-V also in C-PCM and a vacuum, 11 runs (31 atoms): 830 to 1,758 s each on 8 vCPUs (AMD EPYC, Intel Xeon).", "search by a learned potential (OrbMol-v2) plus a model of solvation, 4 runs (12 to 16 atoms): 44 to 392 s each on 16 vCPUs (AMD EPYC, Intel Xeon).", "relaxation of the lowest candidates by B3LYP-D4 in C-PCM water, in PySCF (16 atoms): 295 s on 8 vCPUs (AMD EPYC).", "vibrations by B3LYP-D4 in C-PCM water, in PySCF, 2 runs (12 to 16 atoms): 124 to 342 s each on 16 vCPUs (AMD EPYC).", "relaxation of the lowest candidates by B3LYP-D4 in C-PCM water, in PySCF, 8 runs (2 to 15 atoms): 12 to 165 s each on 4 vCPUs (AMD EPYC, Intel Xeon).", "vibrations by B3LYP-D4 in C-PCM water, in PySCF, 3 runs (2 to 15 atoms): 7 to 311 s each on 4 vCPUs (AMD EPYC).", "search by a learned potential (OrbMol-v2) plus a model of solvation, 2 runs (2 to 6 atoms): 11 to 14 s each on 4 vCPUs (AMD EPYC).", "def2-TZVPD single points in PySCF, in four functionals in SMD water, and in ωB97M-V also in C-PCM and a vacuum, 5 runs (2 to 16 atoms): 11 to 403 s each on 4 vCPUs (AMD EPYC)."]}